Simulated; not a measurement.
{"formula": "SmBr3", "space_group": "Cmcm", "property": "surface energy and band edges", "of": {"face": "(0 2 1)", "termination": "Br, with Sm at 1.68 Å beneath it as cut"}, "method": {"name": "r²SCAN+rVV10 on a slab, with HSE06 for the band edges that are marked so", "program": "our DFT code", "known_error": "In our tests on ten faces, ionisation energies were on average 0.4 eV off in HSE06 and 0.8 in r²SCAN, and up to 1.1 and 1.7 too low (MgO), and seven faces' affinities 0.3 and 0.4 eV off on average, and up to 0.9 and 1.2; the surface energy is untested."}, "notes": ["Layers, chains or molecules can stay where the learned potential left them, with forces under the limit, so the outer atoms' moves are unsure.", "The cut isn't flat, but goes round some atoms.", "The cut breaks 4.5 Sm–Br (3.13 Å) bonds per nm², for the two new faces together.", "The band edges leave out the 4f levels of Sm, which may really lie in the gap and set the ionisation energy or the affinity.", "The slab is bare and stoichiometric. A learned potential (PET-OMat) chose its cut and starting positions, from which r²SCAN+rVV10 relaxed it, with its middle held. A reconstruction may have been missed.", "The remaining notes are on the crystal's structure and ground state.", "Only estimates put some other structures of this formula higher, so one may still be lower. They rest partly on a stored DFT result in VASP's r²SCAN+rVV10, shifted by a fit to the scale of our DFT code's r²SCAN+rVV10, and partly on a structure that a learned potential relaxed, and DFT didn't.", "Sm is calculated as trivalent, with its 4f electrons held in the core, so their moment and levels are left out. Its PAW file is pslibrary's, regenerated with an added f projector that was set by agreement with VASP.", "Sm's empty 4f level may really lie below the conduction band, and narrow the gap.", "The gap in r²SCAN+rVV10 is usually too narrow, unless a real 4f level lies inside it."], "values": {"surface_energy_J_per_m2": 0.22, "ionisation_energy_eV": 7.24, "electron_affinity_eV": 4.22, "ionisation_energy_hse06_eV": 7.66, "electron_affinity_hse06_eV": 3.98, "gap_at_face_eV": 3.03, "tensile_surface_stress_averaged_over_directions_N_per_m": 0.4, "outer_atoms_move_out_from_slab_middle_A": {"Br": -0.03}}, "structure": {"cell": {"a": 4.03, "b": 12.712, "c": 9.103}, "sites": [["Sm", "4c", 0, 0.2428, 0.25], ["Br", "4c", 0, 0.582, 0.25], ["Br", "8f", 0, 0.1458, 0.5657]], "relaxed_in": "r²SCAN+rVV10", "starting_structure": "a calculated one from the Materials Project", "slab": {"atoms": 32, "thickness_A": 20.8, "surface_cell": {"a": 4.03, "b": 11.28, "gamma": 79.7}}}, "ground_state": {"method": "r²SCAN+rVV10", "program": "our DFT code", "energy_above_hull_meV_per_atom": 0, "magnetic_order_without_4f_moments": "none"}, "run_times": {"this_property": ["The learned potential PET-OMat, first guess at the structure, which DFT may not use (8 atoms): 8 s on 4 vCPUs (AMD EPYC).", "The learned potential PET-OMat, screening and relaxations of candidate slabs, 3 runs (at most 128 atoms): from 22 s (1 face) to 3.1 min (13 faces) on 16 vCPUs (AMD EPYC), summing to 4.1 min.", "Our DFT code, r²SCAN+rVV10 relaxation in a fixed cell, 6 runs (cell with vacuum): from 11 s (24 atoms, 8 k-points, 2 steps) to 22 s (32 atoms, 8 k-points, 4 steps) on 16 vCPUs (AMD EPYC), summing to 92 s.", "Our DFT code, r²SCAN+rVV10 single point, 8 runs: from 7 s (8 atoms, 45 k-points) to 23 s (24 atoms, 15 k-points, cell with vacuum) on 4 vCPUs (AMD EPYC), summing to 90 s.", "Our DFT code, r²SCAN+rVV10 single point, 4 runs (cell with vacuum): from 9 s (24 atoms, 9 k-points) to 14 s (32 atoms, 10 k-points) on 16 vCPUs (AMD EPYC), summing to 46 s.", "Our DFT code, r²SCAN+rVV10 single point with band energies, 3 runs (cell with vacuum): from 17 s (24 atoms, 15 k-points, bands at 21 k-points) to 39 s (32 atoms, 10 k-points, bands at 24 k-points) on 16 vCPUs (AMD EPYC), summing to 78 s.", "Our DFT code, r²SCAN+rVV10 single point with band energies, 2 runs (8 atoms, bands at 1 k-point): 6 s (24 k-points) and 7 s (45 k-points) on 4 vCPUs (AMD EPYC).", "Our DFT code, HSE06 single point, 4 runs: from 17 s (8 atoms, 24 k-points) to 12 min (24 atoms, 9 k-points, cell with vacuum) on 16 vCPUs (AMD EPYC), summing to 17 min.", "Together these used 6.6 vCPU-hours.", "These runs were for 3 cuts of its faces together."]}}